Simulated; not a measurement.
{"formula": "YZn3Al", "space_group": "I4mm", "property": "electric field gradients and quadrupole couplings", "method": {"name": "r²SCAN", "program": "dft", "known_error": "In our tests on 74 crystals, 83 quadrupole couplings of various elements lay typically 10% from the measured ones, and within 25% four times in five, though small ones can be far off."}, "notes": ["The gradients are for atoms at rest. Vzz is the tensor's principal value of largest size. A coupling is the size of eQVzz/h, for the isotope's tabulated quadrupole moment Q (Stone, IAEA, INDC(NDS)-0833, 2021). A site's number counts its element's sites in the structure's order."], "caution": "Some of these results are doubtful; see the notes after them.", "structure": {"cell": {"a": 4.155, "c": 10.46}, "sites": [["Y", "2a", 0, 0, 0], ["Zn", "2a", 0, 0, 0.3852], ["Zn", "4b", 0, 0.5, 0.2539], ["Al", "2a", 0, 0, 0.6167]], "relaxed_in": "r²SCAN", "starting_structure": "a calculated one from the Alexandria database"}, "values": {"sites": {"Y": {"Vzz_1e21_V_per_m2": 3.95, "asymmetry": 0.0}, "Zn1": {"Vzz_1e21_V_per_m2": 0.9, "asymmetry": 0.0, "isotope": "67Zn", "quadrupole_coupling_size_MHz": 2.66, "highest_NQR_line_MHz": 0.798}, "Zn2": {"Vzz_1e21_V_per_m2": -2.18, "asymmetry": 0.11, "isotope": "67Zn", "quadrupole_coupling_size_MHz": 6.42, "highest_NQR_line_MHz": 1.92}, "Al": {"Vzz_1e21_V_per_m2": 0.33, "asymmetry": 0.0, "Vzz_axis": "along c (towards a neighbouring Zn)", "isotope": "27Al", "quadrupole_coupling_size_MHz": 1.18, "highest_NQR_line_MHz": 0.354}}}, "ground_state": {"method": "r²SCAN", "program": "dft", "energy_above_hull_meV_per_atom": 29, "magnetic_order": "none"}, "notes_on_the_results": {"notes": ["At Al, a coarser mesh of k-points changes the gradient by 11%.", "By Löwdin's projections, Al's p orbital along the axis of Vzz holds 1.07 electrons, and the two across it 1.09 each on average. These counts move charge from anions to cations, so they compare only between sites with like neighbours, and to about 0.03 electron. In our tests an imbalance of under 0.2 electron followed the gradient poorly.", "At Y, Zn1 and Zn2, a coarser mesh of k-points may change the gradient by up to a quarter, or by 0.04 × 10²¹ V/m² where it is small."]}, "run_times": {"this_property": ["r²SCAN single point with electric field gradients, 2 runs (5 atoms): 16 s (2,025 k-points) and 32 s (4,608 k-points) on 4 vCPUs (AMD EPYC).", "r²SCAN single point (5 atoms, 972 k-points): 13 s on 4 vCPUs (AMD EPYC).", "Together these used 4.1 vCPU-minutes."]}}